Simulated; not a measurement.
{"formula": "BiSbO4", "space_group": "C2/c", "property": "relaxed structure and ground state", "method": {"name": "r²SCAN0", "program": "dft", "in_general": "The crystal is relaxed with density functional theory in a plane-wave PAW code, using r²SCAN0, a hybrid of r²SCAN with a quarter of exact exchange, with spin. DFT starts from a learned potential's guess (PET-MAD or PET-OMat) where that lies near the starting structure, and from the starting structure too where the guess goes far. A few collinear magnetic orders are tried wherever a moment survives, and the relaxation keeps the starting symmetry unless such an order lowers it. All this is at 0 K, for perfectly ordered crystals, without zero-point energy, spin–orbit coupling, a Hubbard U or long-range dispersion forces. Here r²SCAN relaxes each crystal first and searches its magnetic orders. r²SCAN0 then relaxes it again on a coarser k-mesh, and its energy is corrected to the usual mesh by the change that r²SCAN shows between the two. In HSE06, where we tested it, that leaves an error of about 2 meV per atom in an insulator, and up to 20 in a metal. Where both functionals give a crystal no moments and a gap of over 0.15 eV, and r²SCAN shows that the coarser mesh displaces its structure, that is corrected in the same way.", "caveats": ["Spin–orbit coupling, which is left out, may narrow this gap. In our tests on 266 insulators with bismuth, pooled over methods from PBE and r²SCAN to hybrids and G₀W₀, it took 0.45 eV off the gap in the median, and up to 1.7."]}, "structure": {"cell": {"a": 11.991, "b": 4.871, "c": 5.46, "beta": 104.71}, "sites": [["Bi", "4e", 0, 0.2349, 0.25], ["Sb", "4c", 0.25, 0.25, 0], ["O", "8f", 0.0966, 0.0913, 0.9609], ["O", "8f", 0.19, 0.4621, 0.6861]], "relaxed_in": "r²SCAN0", "starting_structure": "a measured one from the Crystallography Open Database", "before_relaxation": {"space_group": "C2/c", "cell": {"a": 12.029, "b": 4.878, "c": 5.452, "beta": 105.29}, "sites": [["Bi", "4e", 0, 0.2375, 0.25], ["Sb", "4c", 0.25, 0.25, 0], ["O", "8f", 0.095, 0.091, 0.966], ["O", "8f", 0.188, 0.458, 0.678]]}}, "values": {"volume_Å3_per_atom": 12.85, "density_g_per_cm3": 8.5, "formation_energy_eV_per_atom": -1.478, "band_gap_eV": 5.63, "least_direct_gap_eV": 5.82, "magnetic_order": "none"}, "measured": ["Measured at 293 K: a = 12.029 Å, b = 4.878 Å, c = 5.452 Å and β = 105.29° (Acta Chemica Scandinavica, 1995; COD 1558107). The relaxed volume is the same. In the measured cell, the relaxed fractional coordinates put every atom within 0.05 Å of its measured place."], "notes_on_the_results": {"notes": ["Relaxed BiSbO₄: space group C2/c, 12 atoms in the primitive cell, 12.85 Å³ per atom, 8.50 g/cm³", "Neighbours: Bi has 6 O (2 at 2.12, 2 at 2.29 and 2 at 2.81 Å) [2 more O at 3.05 Å]. Sb has 6 O (2 at 1.96 and 4 at 1.97 Å) [SbO₆ octahedron, angles 83 to 97°]. O1 has 1 Sb at 1.96 Å and 2 Bi at 2.12 and 2.29 Å. O2 has 2 Sb at 1.97 Å (136° apart) and 1 Bi at 2.81 Å. The shortest Bi–Bi distance is 3.56 Å, Bi–Sb 3.60 Å and Sb–Sb 3.66 Å.", "Formation energy: −1.478 eV per atom, from rhombohedral Bi (space group R-3m), rhombohedral Sb (space group R-3m) and O₂ molecules.", "Magnetism: no moments.", "r²SCAN had relaxed the crystal to 13.14 Å³ per atom.", "Band gap (r²SCAN0): 5.63 eV, indirect, from a point near k = (0.25, 0.25, 0.17) to the zone-boundary point k = (1, 0, 0). The least direct gap is 5.82 eV, at the zone-boundary point k = (1, 0, 0). Spin–orbit coupling, which is left out, may narrow this gap. In our tests on 266 insulators with bismuth, pooled over methods from PBE and r²SCAN to hybrids and G₀W₀, it took 0.45 eV off the gap in the median, and up to 1.7. On this structure r²SCAN's gap is 3.59 eV, from Γ to the zone-boundary point k = (1, 0, 0), and its least direct gap is 3.63 eV. Here k is in the reciprocal axes of the conventional cell."]}, "run_times": {"this_calculation": ["r²SCAN single point, 4 runs (12 atoms): from 6 s (30 k-points) to 23 s (240 k-points) on 4 vCPUs (Intel Xeon), summing to 66 s.", "r²SCAN relaxation (12 atoms, 60 k-points, 6 steps): 23 s on 4 vCPUs (Intel Xeon).", "r²SCAN0 relaxation (12 atoms, 30 k-points, 7 steps): 31 s on 16 vCPUs (AMD EPYC).", "r²SCAN single point with band energies (12 atoms, 60 k-points, bands at 134 k-points): 7 s on 16 vCPUs (AMD EPYC).", "r²SCAN single point with band energies (12 atoms, 60 k-points, bands at 22 k-points): 11 s on 4 vCPUs (Intel Xeon).", "r²SCAN0 single point with band energies (12 atoms, 48 k-points, bands at 1 k-point): 20 s on 16 vCPUs (Intel Xeon).", "Together these used 22 vCPU-minutes."]}}